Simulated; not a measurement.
{"material": "amorphous SiO₂/largely crystalline HfO₂ with an oxide layer of 75% Lu and 25% Pm", "family": "dipole layers between amorphous silica and largely crystalline hafnia", "design": {"dopant": "Pm", "codopant": "Lu", "share": 75}, "added_cations_1e14_per_cm2": {"Lu": 5.44, "Pm": 1.81}, "method": "Learned potentials made this structure. NEP89 quenched the two films, and PET-MAD relaxed them, and then, with every mass set to 25 u, melted the middle of the stack at 5000 K, held it at 3200 K for 4.5 ps, cooled it to 1400 K in 9 ps and then to 100 K, and relaxed it. r²SCAN in our DFT code at 500 eV (PAW, Γ point, dipole correction) then relaxed it for up to 12 steps, towards 0.12 eV/Å. Atoms tagged 0 stayed where the potentials put them, and those tagged 2 moved as one body. The undoped stacks' and crystalline oxides' values were calculated beforehand in our DFT code, with the same PAW files. A threshold shift is the vacuum step of a blank, which is the same stack with a layer of HfO₂, less this stack's. The learned potential is poor for open 4f shells, so it melted La in place of Pm, and only the DFT relaxation tells the two apart. There Pm is trivalent, with its 4f electrons held in the core, so their levels are left out of the gap.", "check_against_measurements": "This method missed its check: for six elements, differences between mean shifts were 0.32 V off, where 0.25 was allowed and predicting no change gives 0.44. That supports a large change's direction, and not its size. The other quantities are unchecked. No measured shift was compared for Lu. No measured shift was compared for Pm.", "limits": "There is no silicon channel, gate metal or fixed charge, and the layer was put at the interface by hand. The potentials have no explicit long-range electrostatics. PET-MAD's energies favour large dipoles more than r²SCAN's do, so it probably exaggerates differences between layers. The slab's free faces can set its gap. The melt's height is fixed by an assumed volume for each oxide, which the added thickness mostly repeats.", "note": "This is one small glass. Its step scatters from glass to glass by 0.6 to 1.2 V, depending on the layer, so only the mean of many is a prediction. A state's shares are as our DFT code divides it among the atoms, and another division would give other shares.", "caution": "Some of these results are doubtful; see the notes after them.", "zero_of_the_shifts": "The blank only adds HfO₂ to HfO₂, which should shift nothing, yet its vacuum step lies 0.26 ± 0.05 V from that of the stack with no layer, for an unknown cause. So the zero of these shifts is unsure by about that much, and those from the blank were mostly more negative than the measured ones.", "threshold_shift_of_all_cells_V": {"mean": -0.288, "standard_error": 0.068, "cells": 128, "mean_from_the_stack_with_no_layer": -0.024}, "r2SCAN": {"vacuum_step_hafnia_less_silica_eV": -1.411, "slab_gap_eV": 4.167, "highest_filled_state_shares": {"O": 0.92, "Si": 0.01, "Hf": 0.02, "Lu": 0.05, "Pm": 0.0}, "lowest_empty_state_shares": {"O": 0.4, "Si": 0.0, "Hf": 0.59, "Lu": 0.0, "Pm": 0.0}, "threshold_shift_V": 0.116, "largest_force_left_eV_per_angstrom": 0.104, "dopants": {"Lu": {"effective_coordination_number": 5.51, "oxygen_bond_angstrom": 2.218, "share_of_its_oxygens_on_Si": 0.46, "share_of_its_oxygens_on_Hf": 0.64}, "Pm": {"effective_coordination_number": 5.36, "oxygen_bond_angstrom": 2.387, "share_of_its_oxygens_on_Si": 0.3, "share_of_its_oxygens_on_Hf": 0.7}}, "Si_O_Si_bridges": 41, "oxygens_on_one_Si": 14, "O_O_bonds": 0}, "structure_from_the_learned_potentials": {"cell_angstrom": [10.5, 10.5, 29.0], "elements": "O O Si O O O O Si O O O Si O O O Si O Si Si O O O O O O O Si O Si Si O O O Si O O Si O Si O Si O O O O Si O O Si O Si O O O O Si O O Si O O Si Si O O Si Si O Si Si O O O O Hf O O O O O O O O O Hf Hf O Hf Hf O O Hf O Hf O O O Hf O Hf Hf O O O O O O Hf Hf O O O Hf Hf O O Hf O Hf O O Hf O O O Hf O O O O Hf Hf O Hf O O O Hf O O O O Hf Hf O O O O Lu Pm O Lu O Lu O O Lu Lu O O Pm O Lu O", "tags": "10001001100001100100101100100110101011111001100111110011100001001111001122121112221222121112211211212121222122111212121122221221111222112111212111111111111111111111", "positions_angstrom": [[6.418, 9.019, 10.119], [10.329, 9.98, 5.632], [3.38, 1.358, 6.336], [6.757, 5.049, 8.529], [0.457, 9.084, 10.216], [6.169, 8.656, 5.832], [4.841, 9.188, 8.015], [3.895, 8.677, 12.276], [5.345, 5.26, 13.78], [3.032, 5.545, 5.407], [8.821, 7.913, 5.708], [7.364, 7.682, 6.376], [7.902, 3.769, 6.56], [8.591, 7.848, 10.575], [10.484, 2.338, 10.894], [0.332, 0.782, 6.451], [10.494, 8.426, 7.741], [4.23, 2.048, 9.306], [10.331, 9.633, 8.83], [9.469, 2.91, 8.557], [0.268, 4.601, 13.13], [4.723, 3.605, 9.157], [5.858, 5.312, 11.016], [5.278, 0.812, 9.575], [10.488, 4.592, 6.852], [1.016, 7.548, 5.442], [10.182, 3.567, 9.915], [3.54, 8.05, 6.07], [9.413, 3.357, 6.996], [4.816, 5.555, 12.281], [3.671, 4.42, 11.956], [0.295, 0.471, 8.054], [9.434, 4.764, 10.814], [10.304, 8.426, 6.11], [5.072, 9.433, 13.16], [1.853, 0.997, 6.015], [9.959, 8.417, 11.345], [5.95, 2.16, 16.229], [3.946, 2.833, 11.999], [7.42, 5.913, 15.533], [9.784, 5.502, 12.215], [9.912, 2.078, 6.128], [6.963, 6.157, 6.072], [7.064, 3.089, 10.282], [0.922, 4.478, 9.314], [3.625, 4.202, 6.174], [1.872, 6.428, 7.573], [10.493, 7.037, 12.062], [7.79, 8.596, 9.357], [3.949, 9.256, 10.696], [6.094, 4.294, 9.779], [9.565, 9.62, 12.34], [3.558, 1.579, 7.942], [3.666, 2.724, 5.484], [5.544, 2.505, 12.281], [5.026, 9.697, 9.566], [8.138, 2.861, 12.78], [4.324, 0.111, 5.868], [2.386, 6.914, 6.089], [5.187, 4.408, 6.541], [7.48, 7.823, 7.975], [8.443, 6.66, 14.561], [4.714, 9.126, 6.413], [2.556, 3.998, 7.397], [8.105, 8.207, 14.238], [2.318, 1.97, 14.503], [7.068, 2.276, 11.688], [3.362, 2.102, 10.676], [6.7, 4.818, 6.918], [1.29, 4.928, 7.809], [4.307, 7.079, 12.17], [8.724, 9.875, 9.035], [6.214, 5.626, 23.528], [0.964, 8.38, 21.768], [0.587, 4.763, 15.089], [0.956, 5.652, 21.576], [4.731, 4.598, 17.512], [7.305, 0.305, 14.458], [6.063, 4.562, 19.848], [4.468, 8.382, 21.756], [4.466, 0.406, 21.571], [6.214, 0.376, 23.524], [2.6, 8.292, 16.203], [2.712, 5.627, 23.522], [9.717, 9.5, 22.065], [7.962, 1.663, 23.161], [0.56, 4.394, 17.535], [7.963, 6.912, 23.158], [0.775, 0.49, 19.448], [2.472, 8.781, 12.991], [2.68, 7.014, 19.956], [4.464, 1.664, 23.155], [4.463, 3.13, 21.766], [4.564, 0.484, 19.425], [1.028, 9.737, 17.978], [9.714, 8.064, 23.593], [4.054, 2.188, 18.563], [8.056, 0.371, 19.501], [6.212, 8.067, 23.58], [4.158, 5.768, 19.347], [4.464, 6.916, 23.15], [6.344, 8.854, 16.066], [6.212, 2.817, 23.589], [6.218, 9.604, 19.899], [0.96, 3.127, 21.765], [9.711, 5.622, 23.528], [7.97, 8.376, 21.768], [8.385, 9.79, 15.781], [9.709, 4.246, 22.058], [9.71, 2.815, 23.586], [9.747, 4.701, 19.907], [4.599, 7.404, 18.17], [7.893, 5.318, 19.402], [2.71, 4.248, 22.058], [9.737, 9.777, 20.008], [2.717, 8.066, 23.579], [2.265, 8.134, 18.218], [9.717, 0.374, 23.537], [9.708, 2.846, 17.455], [2.142, 3.32, 15.429], [2.711, 2.816, 23.585], [2.717, 9.499, 22.054], [7.969, 0.401, 21.58], [4.465, 5.652, 21.573], [4.804, 10.123, 17.675], [0.962, 1.663, 23.157], [2.718, 0.375, 23.522], [6.431, 1.615, 19.366], [7.875, 3.808, 17.953], [7.942, 9.815, 17.807], [5.908, 3.033, 18.012], [6.214, 4.248, 22.06], [7.96, 3.123, 21.765], [0.961, 6.914, 23.157], [9.418, 1.066, 16.449], [10.017, 6.527, 15.055], [7.961, 5.651, 21.576], [1.034, 5.633, 19.341], [1.154, 1.858, 17.897], [2.737, 10.0, 19.821], [0.959, 0.405, 21.576], [7.415, 6.994, 18.639], [6.22, 9.499, 22.054], [6.27, 8.551, 18.034], [10.285, 9.295, 15.321], [3.249, 2.165, 13.248], [2.698, 4.321, 19.843], [0.833, 1.439, 14.113], [5.165, 0.169, 15.554], [7.163, 3.779, 14.7], [2.179, 6.013, 14.832], [1.264, 7.926, 14.495], [9.493, 1.738, 19.253], [0.944, 0.292, 16.187], [3.018, 0.85, 15.466], [0.506, 7.268, 18.503], [2.619, 3.52, 17.617], [9.781, 1.356, 12.539], [9.44, 3.629, 15.564], [2.632, 5.829, 17.779], [4.187, 6.412, 15.806], [8.428, 5.797, 13.116], [7.178, 9.512, 12.727], [7.597, 0.769, 11.593]]}, "structure_after_r2SCAN": {"cell_angstrom": [10.5, 10.5, 29.0], "elements": "O O Si O O O O Si O O O Si O O O Si O Si Si O O O O O O O Si O Si Si O O O Si O O Si O Si O Si O O O O Si O O Si O Si O O O O Si O O Si O O Si Si O O Si Si O Si Si O O O O Hf O O O O O O O O O Hf Hf O Hf Hf O O Hf O Hf O O O Hf O Hf Hf O O O O O O Hf Hf O O O Hf Hf O O Hf O Hf O O Hf O O O Hf O O O O Hf Hf O Hf O O O Hf O O O O Hf Hf O O O O Lu Pm O Lu O Lu O O Lu Lu O O Pm O Lu O", "tags": "10001001100001100100101100100110101011111001100111110011100001001111001122121112221222121112211211212121222122111212121122221221111222112111212111111111111111111111", "positions_angstrom": [[6.383, 9.029, 10.108], [10.329, 9.98, 5.632], [3.38, 1.358, 6.336], [6.757, 5.049, 8.529], [0.42, 9.042, 10.214], [6.169, 8.656, 5.832], [4.841, 9.188, 8.015], [3.742, 8.672, 12.168], [5.132, 5.197, 13.725], [3.032, 5.545, 5.407], [8.821, 7.913, 5.708], [7.364, 7.682, 6.376], [7.902, 3.769, 6.56], [8.531, 7.81, 10.534], [10.432, 2.353, 10.887], [0.332, 0.782, 6.451], [10.494, 8.426, 7.741], [4.206, 2.061, 9.296], [10.331, 9.633, 8.83], [9.469, 2.91, 8.557], [0.062, 4.497, 13.028], [4.723, 3.605, 9.157], [5.793, 5.327, 11.001], [5.242, 0.82, 9.597], [10.488, 4.592, 6.852], [1.016, 7.548, 5.442], [10.165, 3.574, 9.894], [3.54, 8.05, 6.07], [9.413, 3.357, 6.996], [4.688, 5.551, 12.212], [3.535, 4.452, 11.809], [0.295, 0.471, 8.054], [9.346, 4.784, 10.688], [10.304, 8.426, 6.11], [4.874, 9.483, 13.052], [1.853, 0.997, 6.015], [9.882, 8.386, 11.313], [5.708, 2.077, 15.919], [3.807, 2.867, 11.895], [7.229, 5.8, 15.395], [9.628, 5.447, 12.132], [9.912, 2.078, 6.128], [6.963, 6.157, 6.072], [7.038, 3.094, 10.245], [0.926, 4.472, 9.312], [3.625, 4.202, 6.174], [1.872, 6.428, 7.573], [10.375, 6.997, 12.061], [7.763, 8.608, 9.34], [3.86, 9.226, 10.594], [6.078, 4.31, 9.773], [9.427, 9.598, 12.261], [3.558, 1.579, 7.942], [3.666, 2.724, 5.484], [5.404, 2.529, 12.172], [4.987, 9.712, 9.548], [7.96, 2.827, 12.749], [4.324, 0.111, 5.868], [2.386, 6.914, 6.089], [5.187, 4.408, 6.541], [7.48, 7.823, 7.975], [8.224, 6.548, 14.403], [4.714, 9.126, 6.413], [2.556, 3.998, 7.397], [7.892, 8.082, 14.03], [2.152, 1.911, 14.346], [6.935, 2.256, 11.623], [3.24, 2.103, 10.588], [6.7, 4.818, 6.918], [1.29, 4.928, 7.809], [4.224, 7.093, 12.121], [8.716, 9.875, 9.033], [5.886, 5.427, 23.226], [0.636, 8.181, 21.465], [0.343, 4.672, 14.997], [0.628, 5.454, 21.274], [4.423, 4.438, 17.233], [7.105, 0.178, 14.269], [5.742, 4.377, 19.555], [4.14, 8.183, 21.454], [4.138, 0.208, 21.269], [5.886, 0.177, 23.221], [2.372, 8.156, 15.952], [2.384, 5.429, 23.22], [9.389, 9.301, 21.763], [7.634, 1.464, 22.858], [0.265, 4.237, 17.283], [7.635, 6.713, 22.856], [0.443, 0.297, 19.164], [2.287, 8.756, 12.802], [2.368, 6.843, 19.677], [4.136, 1.466, 22.852], [4.135, 2.932, 21.463], [4.264, 0.286, 19.12], [0.72, 9.562, 17.7], [9.386, 7.866, 23.29], [3.763, 2.009, 18.301], [7.736, 0.182, 19.213], [5.884, 7.868, 23.278], [3.859, 5.605, 19.069], [4.136, 6.718, 22.847], [6.051, 8.658, 15.767], [5.884, 2.618, 23.287], [5.901, 9.41, 19.603], [0.632, 2.929, 21.463], [9.383, 5.424, 23.226], [7.642, 8.178, 21.465], [8.19, 9.643, 15.55], [9.381, 4.048, 21.756], [9.382, 2.616, 23.283], [9.422, 4.519, 19.605], [4.296, 7.231, 17.89], [7.565, 5.14, 19.102], [2.382, 4.049, 21.756], [9.412, 9.58, 19.714], [2.389, 7.868, 23.277], [1.97, 7.97, 17.948], [9.389, 0.176, 23.235], [9.407, 2.683, 17.204], [1.921, 3.24, 15.265], [2.383, 2.617, 23.283], [2.389, 9.301, 21.752], [7.641, 0.202, 21.278], [4.137, 5.453, 21.27], [4.533, 9.963, 17.37], [0.634, 1.465, 22.855], [2.39, 0.177, 23.22], [6.125, 1.427, 19.064], [7.556, 3.635, 17.655], [7.652, 9.627, 17.527], [5.599, 2.858, 17.729], [5.886, 4.05, 21.757], [7.632, 2.925, 21.463], [0.633, 6.715, 22.854], [9.188, 0.908, 16.196], [9.788, 6.43, 14.925], [7.633, 5.452, 21.274], [0.714, 5.482, 19.06], [0.859, 1.702, 17.666], [2.43, 9.792, 19.526], [0.631, 0.206, 21.274], [7.095, 6.819, 18.373], [5.892, 9.301, 21.752], [5.967, 8.374, 17.712], [10.094, 9.172, 15.064], [3.125, 2.201, 13.148], [2.382, 4.154, 19.559], [0.688, 1.358, 13.939], [4.952, 0.004, 15.217], [6.932, 3.718, 14.579], [1.934, 5.88, 14.6], [1.044, 7.786, 14.228], [9.164, 1.547, 18.977], [0.746, 0.158, 15.933], [2.83, 0.77, 15.283], [0.195, 7.101, 18.203], [2.336, 3.336, 17.418], [9.605, 1.346, 12.463], [9.17, 3.493, 15.34], [2.327, 5.677, 17.504], [3.858, 6.236, 15.64], [8.229, 5.713, 12.956], [7.02, 9.435, 12.527], [7.464, 0.754, 11.496]]}, "notes_on_the_results": {"known_limit": "Where our DFT code holds a lanthanide's 4f shell in the core, it uses pslibrary's PAW files with an added f projector. That projector was set by agreement with VASP, so a repeat in VASP isn't wholly independent. "}, "run_times": ["melt and quench of 2 cells with the learned potential PET-MAD, 64 runs (164 atoms): 2,552 to 5,030 s each on 4 vCPUs (AMD EPYC, Intel Xeon).", "r²SCAN relaxation in our DFT code, 128 runs (164 atoms): 147 to 1,136 s each on 16 vCPUs (AMD EPYC, Intel Xeon).", "HSE06 single point in our DFT code, 4 runs (164 atoms): 464 to 1,301 s each on 16 vCPUs (AMD EPYC, Intel Xeon)."]}